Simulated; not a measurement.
{"material": "amorphous SiO₂/largely crystalline HfO₂ with an oxide layer of 75% Pb and 25% Ta", "family": "dipole layers between amorphous silica and largely crystalline hafnia", "design": {"dopant": "Pb", "codopant": "Ta", "share": 25}, "added_cations_1e14_per_cm2": {"Pb": 5.44, "Ta": 1.81}, "method": "Learned potentials made this structure. NEP89 quenched the two films, and PET-MAD relaxed them, and then, with every mass set to 25 u, melted the middle of the stack at 5000 K, held it at 3200 K for 4.5 ps, cooled it to 1400 K in 9 ps and then to 100 K, and relaxed it. r²SCAN at 500 eV (PAW, Γ point, dipole correction) then relaxed it for up to 12 steps, towards 0.12 eV/Å. Atoms tagged 0 stayed where the potentials put them, and those tagged 2 moved as one body. The undoped stacks' and crystalline oxides' values were calculated beforehand in the DFT code, with the same PAW files. A threshold shift is the vacuum step of a blank, which is the same stack with a layer of HfO₂, less this stack's.", "check_against_measurements": "This method missed its check: for six elements, differences between mean shifts were 0.32 V off, where 0.25 was allowed and predicting no change gives 0.44. That supports a large change's direction, and not its size. The other quantities are unchecked. No measured shift was compared for Pb.", "limits": "There is no silicon channel, gate metal or fixed charge, and the layer was put at the interface by hand. The potentials have no explicit long-range electrostatics. PET-MAD's energies favour large dipoles more than r²SCAN's do, so it probably exaggerates differences between layers. The slab's free faces can set its gap. The melt's height is fixed by an assumed volume for each oxide, which the added thickness mostly repeats.", "note": "This is one small glass. Its step scatters from glass to glass by 0.6 to 1.2 V, depending on the layer, so only the mean of many is a prediction. A state's shares are as the DFT code divides it among the atoms, and another division would give other shares.", "zero_of_the_shifts": "The blank only adds HfO₂ to HfO₂, which should shift nothing, yet its vacuum step lies 0.26 ± 0.05 V from that of the stack with no layer, for an unknown cause. So the zero of these shifts is unsure by about that much, and those from the blank were mostly more negative than the measured ones.", "threshold_shift_of_all_cells_V": {"mean": -0.718, "standard_error": 0.073, "cells": 128, "mean_from_the_stack_with_no_layer": -0.453}, "r2SCAN": {"vacuum_step_hafnia_less_silica_eV": -1.044, "slab_gap_eV": 3.73, "highest_filled_state_shares": {"O": 0.75, "Si": 0.02, "Hf": 0.01, "Pb": 0.21, "Ta": 0.01}, "lowest_empty_state_shares": {"O": 0.36, "Si": 0.02, "Hf": 0.02, "Pb": 0.58, "Ta": 0.02}, "threshold_shift_V": -0.515, "largest_force_left_eV_per_angstrom": 0.099, "dopants": {"Pb": {"effective_coordination_number": 3.93, "oxygen_bond_angstrom": 2.399, "share_of_its_oxygens_on_Si": 0.36, "share_of_its_oxygens_on_Hf": 0.59}, "Ta": {"effective_coordination_number": 4.76, "oxygen_bond_angstrom": 1.916, "share_of_its_oxygens_on_Si": 0.0, "share_of_its_oxygens_on_Hf": 0.8}}, "Si_O_Si_bridges": 43, "oxygens_on_one_Si": 9, "O_O_bonds": 0}, "structure_from_the_learned_potentials": {"cell_angstrom": [10.5, 10.5, 30.0], "elements": "O O Si O O O O Si Si O O Si O O O Si O O Si Si Si O O Si O O O Si O O Si Si O O O O O Si Si O O O Si Si O O Si O O Si O O O O O O O O O Si O Si Si O O O O Si Si O O Si O Hf O Hf O Hf Hf O O Hf Hf O O O O Hf O O O O O O O Hf O Hf O Hf O Hf O O Hf O O Hf O O O Hf O Hf O O O O O Hf O O O Hf O O O O Hf Hf O Hf Hf Hf O O O Hf O O O O O Hf O O Pb O O O Pb O O O Ta O Pb O Pb Pb Ta Pb O", "tags": "0111010001010011100100100000110011000100101011101110101000011010111101111122111211212222112221121111121221112222222211111211121212211212222112221111111111111111111", "positions_angstrom": [[2.293, 9.936, 7.345], [7.856, 0.528, 10.13], [5.699, 7.24, 12.563], [3.767, 4.576, 11.175], [10.026, 10.475, 7.55], [8.304, 6.523, 10.156], [7.614, 9.796, 6.242], [3.198, 8.731, 6.751], [0.568, 2.601, 8.818], [2.938, 2.759, 17.358], [9.346, 1.275, 5.453], [6.146, 4.607, 14.39], [1.461, 1.271, 8.826], [9.196, 4.045, 5.585], [3.734, 1.465, 12.743], [6.748, 6.228, 9.886], [6.934, 7.839, 13.377], [6.15, 9.936, 8.397], [1.002, 10.329, 8.245], [7.158, 2.49, 12.87], [3.392, 6.002, 7.627], [3.493, 7.612, 7.904], [6.76, 1.274, 13.789], [0.441, 7.893, 5.95], [5.853, 1.203, 6.435], [0.282, 7.858, 7.592], [1.754, 5.787, 7.694], [6.083, 5.442, 6.892], [9.691, 4.838, 11.816], [5.221, 0.371, 10.755], [0.398, 6.431, 8.402], [9.341, 2.633, 6.374], [6.384, 4.734, 10.4], [3.674, 2.35, 10.09], [2.081, 8.043, 5.679], [0.166, 2.857, 7.276], [4.703, 9.292, 6.269], [3.16, 3.849, 9.789], [6.062, 10.117, 6.781], [10.09, 9.16, 5.369], [5.639, 5.413, 12.893], [6.029, 2.026, 8.896], [5.335, 4.391, 11.547], [9.2, 10.286, 6.145], [0.817, 9.41, 9.59], [1.558, 3.733, 9.5], [1.078, 10.075, 11.046], [9.614, 5.577, 7.807], [5.829, 2.953, 12.044], [3.819, 1.128, 11.175], [9.703, 2.468, 9.669], [6.267, 6.156, 8.336], [4.273, 7.68, 13.03], [4.55, 5.86, 6.426], [10.33, 0.589, 11.309], [10.116, 6.56, 5.439], [7.469, 5.895, 6.119], [5.995, 3.833, 6.896], [8.076, 2.392, 7.354], [6.317, 0.565, 9.578], [2.587, 0.115, 10.959], [9.087, 5.544, 6.23], [9.075, 1.432, 10.739], [3.85, 4.76, 8.597], [1.099, 9.127, 12.353], [9.73, 7.37, 12.254], [5.905, 7.181, 10.93], [9.638, 6.254, 11.078], [6.465, 2.39, 7.378], [8.431, 2.263, 11.954], [0.366, 6.473, 9.996], [0.035, 8.323, 13.307], [8.795, 7.081, 19.178], [8.242, 0.254, 20.387], [4.626, 0.539, 22.621], [8.118, 1.801, 24.2], [4.647, 4.695, 18.783], [1.096, 10.497, 20.361], [2.894, 3.325, 19.23], [6.364, 2.952, 24.629], [9.477, 2.762, 17.336], [7.592, 9.061, 14.871], [9.864, 4.387, 23.098], [4.74, 2.298, 19.956], [4.625, 5.789, 22.616], [9.871, 0.51, 24.574], [1.114, 0.544, 22.617], [4.62, 7.048, 24.197], [2.293, 6.889, 17.602], [5.14, 3.389, 14.753], [9.873, 8.202, 24.627], [8.121, 8.517, 22.814], [4.622, 8.516, 22.809], [7.79, 9.778, 18.75], [6.313, 4.569, 20.953], [4.618, 1.801, 24.2], [10.052, 2.53, 14.518], [7.25, 7.991, 18.284], [3.85, 1.104, 15.666], [4.69, 5.922, 20.504], [5.11, 7.595, 17.666], [1.115, 1.802, 24.199], [2.82, 9.227, 16.51], [1.114, 3.268, 22.808], [1.117, 7.052, 24.194], [7.954, 4.488, 18.877], [2.924, 9.888, 21.068], [6.308, 3.249, 18.995], [6.374, 0.511, 24.572], [4.617, 3.263, 22.805], [2.867, 5.759, 24.559], [9.87, 9.639, 23.101], [8.113, 5.794, 22.617], [2.866, 4.382, 23.095], [8.115, 3.268, 22.81], [1.109, 5.792, 22.614], [5.78, 9.795, 15.355], [2.989, 4.693, 20.894], [6.323, 10.085, 20.954], [5.895, 1.274, 15.617], [10.117, 1.376, 19.921], [2.868, 8.199, 24.625], [3.496, 7.436, 19.97], [4.557, 0.384, 20.44], [6.223, 2.335, 17.279], [6.368, 5.759, 24.573], [9.661, 4.591, 20.923], [6.368, 8.201, 24.631], [2.682, 0.699, 17.384], [6.373, 9.634, 23.103], [8.126, 0.544, 22.619], [9.631, 3.225, 19.309], [7.995, 5.787, 20.448], [6.366, 4.386, 23.1], [2.335, 1.411, 19.476], [9.865, 2.953, 24.627], [2.868, 0.51, 24.568], [8.119, 7.049, 24.201], [2.867, 2.951, 24.625], [7.951, 7.977, 16.424], [9.858, 9.598, 20.99], [1.12, 8.519, 22.803], [9.864, 5.76, 24.569], [2.871, 9.635, 23.1], [8.132, 0.495, 15.86], [0.914, 7.541, 14.414], [3.452, 9.429, 14.138], [9.467, 9.277, 14.071], [7.714, 2.119, 19.882], [7.504, 3.848, 13.817], [2.972, 2.721, 14.354], [1.641, 9.457, 18.755], [6.359, 7.013, 20.015], [0.996, 4.01, 19.108], [3.409, 8.289, 18.215], [4.233, 10.188, 18.541], [4.248, 5.575, 16.62], [0.825, 0.656, 16.478], [0.577, 8.226, 16.564], [1.092, 6.161, 20.234], [9.716, 1.526, 16.003], [9.763, 4.79, 13.983], [6.305, 5.676, 15.516]]}, "structure_after_r2SCAN": {"cell_angstrom": [10.5, 10.5, 30.0], "elements": "O O Si O O O O Si Si O O Si O O O Si O O Si Si Si O O Si O O O Si O O Si Si O O O O O Si Si O O O Si Si O O Si O O Si O O O O O O O O O Si O Si Si O O O O Si Si O O Si O Hf O Hf O Hf Hf O O Hf Hf O O O O Hf O O O O O O O Hf O Hf O Hf O Hf O O Hf O O Hf O O O Hf O Hf O O O O O Hf O O O Hf O O O O Hf Hf O Hf Hf Hf O O O Hf O O O O O Hf O O Pb O O O Pb O O O Ta O Pb O Pb Pb Ta Pb O", "tags": "0111010001010011100100100000110011000100101011101110101000011010111101111122111211212222112221121111121221112222222211111211121212211212222112221111111111111111111", "positions_angstrom": [[2.293, 9.936, 7.345], [7.844, 0.523, 10.134], [5.605, 7.175, 12.547], [3.752, 4.549, 11.16], [10.026, 10.475, 7.55], [8.258, 6.517, 10.115], [7.614, 9.796, 6.242], [3.198, 8.731, 6.751], [0.568, 2.601, 8.818], [2.616, 2.807, 17.108], [9.346, 1.275, 5.453], [6.066, 4.536, 14.366], [1.461, 1.271, 8.826], [9.196, 4.045, 5.585], [3.699, 1.496, 12.712], [6.708, 6.208, 9.885], [6.847, 7.825, 13.308], [6.15, 9.936, 8.397], [1.002, 10.329, 8.245], [7.127, 2.446, 12.82], [3.392, 6.002, 7.627], [3.493, 7.612, 7.904], [6.7, 1.182, 13.659], [0.441, 7.893, 5.95], [5.853, 1.203, 6.435], [0.282, 7.858, 7.592], [1.754, 5.787, 7.694], [6.083, 5.442, 6.892], [9.658, 4.92, 11.849], [5.197, 0.353, 10.739], [0.398, 6.431, 8.402], [9.341, 2.633, 6.374], [6.373, 4.702, 10.374], [3.653, 2.326, 10.052], [2.081, 8.043, 5.679], [0.166, 2.857, 7.276], [4.703, 9.292, 6.269], [3.154, 3.835, 9.776], [6.062, 10.117, 6.781], [10.09, 9.16, 5.369], [5.617, 5.359, 12.868], [6.029, 2.026, 8.896], [5.322, 4.353, 11.515], [9.2, 10.286, 6.145], [0.812, 9.406, 9.584], [1.55, 3.735, 9.501], [1.057, 10.06, 11.048], [9.614, 5.577, 7.807], [5.814, 2.91, 11.975], [3.799, 1.12, 11.157], [9.7, 2.468, 9.66], [6.267, 6.156, 8.336], [4.185, 7.567, 13.069], [4.55, 5.86, 6.426], [10.318, 0.589, 11.298], [10.116, 6.56, 5.439], [7.469, 5.895, 6.119], [5.995, 3.833, 6.896], [8.076, 2.392, 7.354], [6.308, 0.565, 9.579], [2.572, 0.087, 10.968], [9.087, 5.544, 6.23], [9.065, 1.435, 10.727], [3.85, 4.76, 8.597], [1.042, 9.118, 12.361], [9.571, 7.511, 12.116], [5.812, 7.124, 10.913], [9.582, 6.299, 11.048], [6.465, 2.39, 7.378], [8.426, 2.292, 11.925], [0.34, 6.475, 9.992], [-0.108, 8.339, 13.244], [8.486, 7.135, 19.01], [7.906, 0.314, 20.189], [4.278, 0.59, 22.413], [7.77, 1.852, 23.992], [4.315, 4.737, 18.545], [0.757, 10.546, 20.147], [2.56, 3.374, 18.977], [6.016, 3.003, 24.421], [9.202, 2.846, 17.112], [7.428, 9.155, 14.725], [9.516, 4.438, 22.89], [4.398, 2.343, 19.746], [4.277, 5.84, 22.408], [9.523, 0.562, 24.366], [0.766, 0.596, 22.409], [4.272, 7.1, 23.989], [2.009, 6.89, 17.434], [5.031, 3.319, 14.636], [9.526, 8.253, 24.419], [7.773, 8.568, 22.606], [4.275, 8.567, 22.601], [7.452, 9.823, 18.561], [5.973, 4.603, 20.747], [4.271, 1.852, 23.992], [9.974, 2.526, 14.372], [6.952, 8.031, 18.094], [3.634, 1.113, 15.536], [4.362, 5.934, 20.297], [4.8, 7.641, 17.46], [0.768, 1.853, 23.991], [2.525, 9.253, 16.339], [0.767, 3.32, 22.599], [0.769, 7.103, 23.986], [7.62, 4.534, 18.664], [2.584, 9.964, 20.869], [5.979, 3.287, 18.81], [6.026, 0.562, 24.364], [4.27, 3.314, 22.597], [2.519, 5.81, 24.351], [9.523, 9.69, 22.893], [7.766, 5.846, 22.409], [2.518, 4.433, 22.887], [7.767, 3.319, 22.601], [0.761, 5.843, 22.406], [5.567, 9.805, 15.185], [2.652, 4.727, 20.669], [5.986, 10.129, 20.755], [5.679, 1.294, 15.455], [9.777, 1.409, 19.66], [2.52, 8.25, 24.417], [3.19, 7.477, 19.806], [4.228, 0.437, 20.255], [5.948, 2.287, 17.147], [6.021, 5.81, 24.365], [9.327, 4.628, 20.716], [6.02, 8.252, 24.423], [2.422, 0.722, 17.21], [6.026, 9.686, 22.895], [7.778, 0.595, 22.41], [9.292, 3.267, 19.094], [7.661, 5.824, 20.24], [6.019, 4.437, 22.892], [2.003, 1.46, 19.245], [9.518, 3.004, 24.419], [2.52, 0.561, 24.36], [7.772, 7.1, 23.993], [2.519, 3.002, 24.417], [7.719, 8.038, 16.258], [9.517, 9.658, 20.786], [0.772, 8.57, 22.595], [9.516, 5.812, 24.361], [2.523, 9.686, 22.892], [7.916, 0.54, 15.765], [0.64, 7.41, 14.33], [3.383, 9.426, 14.053], [9.369, 9.341, 14.019], [7.39, 2.185, 19.716], [7.43, 3.765, 13.833], [2.79, 2.771, 14.263], [1.337, 9.449, 18.593], [6.024, 7.032, 19.78], [0.66, 4.055, 18.891], [3.088, 8.311, 18.059], [3.926, 10.204, 18.375], [4.0, 5.697, 16.379], [0.549, 0.646, 16.396], [0.263, 8.233, 16.439], [0.752, 6.188, 20.012], [9.509, 1.559, 15.85], [9.687, 4.812, 14.008], [6.18, 5.584, 15.514]]}, "run_times": ["melt and quench of 2 cells with the learned potential PET-MAD, 64 runs (163 atoms): 2,686 to 6,185 s each on 4 vCPUs (AMD EPYC).", "r²SCAN relaxation, 128 runs (163 atoms): 104 to 767 s each on 16 vCPUs (AMD EPYC, Intel Xeon).", "HSE06 single point, 4 runs (163 atoms): 394 to 766 s each on 16 vCPUs (AMD EPYC, Intel Xeon)."]}